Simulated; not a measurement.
{"formula": "AgAu", "space_group": "P4/mmm", "property": "Mössbauer parameters", "of": {"nucleus": "197Au"}, "method": {"name": "r²SCAN", "program": "dft", "known_error": "Those of linear gold(I) were 11 to 38% too small, and those of square-planar gold(III) up to 1.9 mm/s off, most of all where the measured one is near zero."}, "notes": ["Spin–orbit coupling is left out, which can move the gradients at and beside Au. In our tests it moved some heavy elements' by next to nothing, and Bi's in Bi₂Se₃ by over half."], "structure": {"cell": {"a": 2.886, "c": 4.171}, "sites": [["Ag", "1a", 0, 0, 0], ["Au", "1d", 0.5, 0.5, 0.5]], "relaxed_in": "r²SCAN", "starting_structure": "a calculated one from the Alexandria database"}, "values": {"sites": {"Au": {"isomer_shift_mm_per_s": null, "quadrupole_splitting_mm_per_s": 0.62, "Vzz_1e21_V_per_m2": 5.87, "asymmetry": 0, "Vzz_axis": "along c"}}}, "ground_state": {"method": "r²SCAN", "program": "dft", "energy_above_hull_meV_per_atom": 0, "magnetic_order": "none"}, "notes_on_the_results": {"notes": ["The parameters are for atoms at rest. Velocities are for the γ ray of 77.3 keV. The splitting has the sign of eQVzz, for the ground level's tabulated quadrupole moment Q of +547 mb (Stone, IAEA, INDC(NDS)-0833, 2021).", "At Au the isomer shift comes out as +0.65 mm/s.", "By Löwdin's projections in the DFT code, Au's d orbitals hold 9.79 electrons, and dxy + dx²−y² − (dxz + dyz)/2 − dz² is −0.01, with z along the axis of Vzz. These counts move charge from anions to cations, so they compare only between sites with like neighbours, and to about 0.03 electron. A positive imbalance makes Vzz more positive, but uneven p orbitals, which aren't counted, often outweigh it.", "The isomer shift is against a source in Pt, from the density at the nucleus by a straight line that is fitted to the measured shifts of 12 sites. It misses those by nearly a fifth of their range, so the shift isn't given as a value."]}, "run_times": {"this_property": ["r²SCAN single point with electric field gradients (2 atoms, 27,702 k-points): 52 s on 4 vCPUs (Intel Xeon).", "r²SCAN single point with electric field gradients on a coarser k-mesh as a check (2 atoms, 10,976 k-points): 20 s on 4 vCPUs (Intel Xeon).", "r²SCAN single point (2 atoms, 5,632 k-points): 9 s on 4 vCPUs (AMD EPYC).", "Together these used 5.4 vCPU-minutes."]}}